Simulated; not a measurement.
{"formula": "C17H15N3O4S", "space_group": "P-1", "property": "effective masses", "method": {"name": "r²SCAN+rVV10 without spin–orbit coupling or phonons, as the bare bands' conductivity masses, averaged over each edge's carriers at 300 K", "program": "The DFT code and BoltzTraP2 26.3.1"}, "notes": ["A carrier's mass is the harmonic mean over directions.", "The distance to the next band is the least at one k-point, among the states within 0.1 eV of the edge.", "A density-of-states mass gives the effective density of states at 300 K, and can lie under the conductivity mass where a band isn't parabolic.", "Values are capped at 50 mₑ. A heavier mass is only rough, and the interpolation's noise can make it far too light.", "Coordinates of k are in the reciprocal axes of the conventional cell.", "The remaining notes are on the crystal's structure and ground state.", "In a crystal of molecules, the gap in r²SCAN+rVV10 was typically 35 to 45% narrower than by G₀W₀ in our tests."], "structure": {"cell": {"a": 7.159, "b": 9.186, "c": 12.96, "alpha": 67.66, "beta": 85.75, "gamma": 73.79}, "sites": [["C", "2i", 0.0143, 0.2734, 0.2995], ["C", "2i", 0.0929, 0.1124, 0.3527], ["C", "2i", 0.0783, 0.6198, 0.643], ["C", "2i", 0.185, 0, 0.2951], ["C", "2i", 0.2084, 0.3857, 0.6145], ["C", "2i", 0.2077, 0.7996, 0.9095], ["C", "2i", 0.2216, 0.5253, 0.5205], ["C", "2i", 0.2678, 0.3507, 0.9862], ["C", "2i", 0.2791, 0.2278, 0.6157], ["C", "2i", 0.2791, 0.288, 0.9029], ["C", "2i", 0.3124, 0.5082, 0.4256], ["C", "2i", 0.3692, 0.2118, 0.521], ["C", "2i", 0.3862, 0.3494, 0.4293], ["C", "2i", 0.3794, 0.8345, 0.058], ["C", "2i", 0.3865, 0.7719, 0.9745], ["C", "2i", 0.4346, 0.3198, 0.0474], ["C", "2i", 0.4548, 0.1936, 0.8809], ["H", "2i", 0.0911, 0.0599, 0.4432], ["H", "2i", 0.0224, 0.3278, 0.2099], ["H", "2i", 0.1035, 0.9101, 0.3084], ["H", "2i", 0.0794, 0.872, 0.9357], ["H", "2i", 0.1303, 0.4222, 1.0033], ["H", "2i", 0.1931, 0.0658, 0.2056], ["H", "2i", 0.2243, 0.8611, 0.8202], ["H", "2i", 0.185, 0.682, 0.9205], ["H", "2i", 0.2649, 0.121, 0.686], ["H", "2i", 0.3314, 0.9297, 0.3307], ["H", "2i", 0.2413, 0.9056, 0.0756], ["H", "2i", 0.3274, 0.6122, 0.3528], ["H", "2i", 0.4274, 0.0916, 0.5186], ["H", "2i", 0.427, 0.3693, 0.1118], ["H", "2i", 0.4622, 0.1426, 0.8173], ["O", "2i", 0.0534, 0.183, 0.8153], ["O", "2i", 0.0922, 0.57, 0.1395], ["O", "2i", 0.4582, 0.8161, 0.6654], ["O", "2i", 0.4779, 0.5575, 0.7422], ["N", "2i", 0.1145, 0.4475, 0.6928], ["N", "2i", 0.1403, 0.6659, 0.541], ["N", "2i", 0.49, 0.3236, 0.3341], ["S", "2i", 0.0689, 0.3296, 0.8248]], "relaxed_in": "r²SCAN+rVV10", "starting_structure": "a measured one from the Crystallography Open Database"}, "values": {"electron_mass_mₑ": 9.3, "electron_masses_by_direction_mₑ": {"at 3° from a": 4.3, "at 19° from b": 13, "normal to the ab plane": "over 50"}, "electron_density_of_states_mass_mₑ": 6.3, "effective_density_of_conduction_states_at_300_K_per_cm3": 4e+20, "conduction_bottom_at": "zone-boundary point k = (0.5, 0.5, 0)", "distance_to_the_next_conduction_band_eV": 0.08, "hole_mass_mₑ": 4.4, "hole_masses_by_direction_mₑ": {"at 4° from [1−10]": 1.5, "at 11° from [110]": 39, "normal to the ab plane": "over 50"}, "hole_density_of_states_mass_mₑ": 7.2, "effective_density_of_valence_states_at_300_K_per_cm3": 4.9e+20, "valence_top_at": "zone-boundary point k = (0, 0, 0.5)", "distance_to_the_next_valence_band_eV": 0.17}, "ground_state": {"method": "r²SCAN+rVV10", "program": "dft", "energy_above_hull_meV_per_atom": 319, "magnetic_order": "none"}, "notes_on_the_results": {"notes": ["Electrons, whose edge lies at the zone-boundary point k = (0.5, 0.5, 0): 4.31 mₑ at 3° from a, 12.7 at 19° from b and 96 normal to the ab plane, with a harmonic mean of 9.33. Their density-of-states mass, with all bands and valleys, is 6.35 mₑ. At the edge's own wavevector, the next band lies 0.26 eV higher. Among the states within 0.1 eV of the edge, that vertical distance falls to about 0.08 eV.", "Holes, whose edge lies at the zone-boundary point k = (0, 0, 0.5): 1.53 mₑ at 4° from [1−10], 39.1 at 11° from [110] and 3100 normal to the ab plane, with a harmonic mean of 4.40. Their density-of-states mass, with all bands and valleys, is 7.24 mₑ. At the edge's own wavevector, the next band lies 0.23 eV lower. Among the states within 0.1 eV of the edge, that vertical distance falls to about 0.17 eV.", "The remaining notes are on the crystal's structure and ground state.", "Its volume ends 9% smaller than in the measured structure from which it began. The calculation leaves out thermal and zero-point expansion."], "on_the_method": {"known_error": "We have no test on crystals of molecules or on bands as narrow as its electrons' and holes', whose masses depend strongly on the functional, and whose real carriers often hop as small polarons."}}, "run_times": {"this_property": ["r²SCAN+rVV10 single point with band energies, 4 runs (80 atoms, 18 k-points): from 39 s (bands at 46 k-points) to 92 s (bands at 320 k-points) on 16 vCPUs, summing to 4.2 min.", "BoltzTraP2, band interpolation and Boltzmann transport (80 atoms, 4 bands, 305 irreducible k-points): 2 s on 4 vCPUs (Intel Xeon).", "Together these used 67 vCPU-minutes."]}}